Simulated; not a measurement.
{"formula": "SrPt4Ge12", "space_group": "Im-3", "property": "plasma frequency and Fermi velocity", "method": {"name": "r²SCAN", "program": "The DFT code and BoltzTraP2 26.3.1", "known_error": "In our tests on 28 metals, its plasma frequencies missed the measured ones by 13% in the median and were mostly too high, most of all in the magnets Fe and FeSn, at 1.7 and 2.6 times the measured."}, "notes": ["BoltzTraP2 interpolated the bands from 647 irreducible k-points. The sums over the Fermi surface are at 300 K, without spin–orbit coupling. The plasma frequency is Drude's, unscreened. All electrons are taken to have one mean free path λ, which isn't calculated. Correlations that make electrons heavier are left out."], "structure": {"cell": {"a": 8.682}, "sites": [["Sr", "2a", 0, 0, 0], ["Pt", "8c", 0.25, 0.25, 0.25], ["Ge", "24g", 0, 0.1504, 0.3551]], "relaxed_in": "r²SCAN", "starting_structure": "a calculated one from the Materials Cloud three-dimensional crystals database, as copied in the data set Massive Atomic Diversity"}, "values": {"plasma_frequency_eV": 3.46, "rms_fermi_velocity_1e5_m_per_s": 4.2, "resistivity_times_mean_free_path_1e-16_ohm_m2": 19.2}, "ground_state": {"method": "r²SCAN", "program": "dft", "energy_above_hull_meV_per_atom": 21, "magnetic_order": "none"}, "run_times": {"this_property": ["r²SCAN single point with band energies, 9 runs (17 atoms, 6×6×6 k-mesh): from 8 s (bands at 18 k-points) to 51 s (bands at 647 k-points) on 16 vCPUs (AMD EPYC), summing to 3.8 min.", "BoltzTraP2, band interpolation and Boltzmann transport, 5 runs (17 atoms, 7 bands): from 3 s (18 irreducible k-points) to 8 s (647 irreducible k-points) on 4 vCPUs (AMD EPYC), summing to 24 s.", "Together these used 62 vCPU-minutes."]}}